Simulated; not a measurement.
{"formula": "Rb2PbHg2Se4", "space_group": "C2/m", "property": "effective masses", "method": {"name": "r²SCAN+rVV10 without spin–orbit coupling or phonons, as the bare bands' conductivity masses, averaged over each edge's carriers at 300 K", "program": "The DFT code and BoltzTraP2 26.3.1", "known_error": "In our tests against HSE06 with spin–orbit coupling, r²SCAN's mean masses were 8% off for the electrons of 12 semiconductors and 13% off for the holes of nine, which were mostly too light."}, "notes": ["A carrier's mass is the harmonic mean over directions.", "The distance to the next band is the least at one k-point, among the states within 0.1 eV of the edge.", "Coordinates of k are in the reciprocal axes of the conventional cell.", "The remaining notes are on the crystal's structure and ground state.", "Without spin–orbit coupling, a narrow gap in r²SCAN+rVV10 of a compound of Sb, Te, Hg or Tl can be too wide as well as too narrow."], "structure": {"cell": {"a": 16.509, "b": 4.389, "c": 8.088, "beta": 109.53}, "sites": [["Rb", "4i", 0.1278, 0, 0.555], ["Pb", "2a", 0, 0, 0], ["Hg", "4i", 0.3352, 0, 0.0121], ["Se", "4i", 0.2073, 0, 0.1939], ["Se", "4i", 0.4837, 0, 0.2556]], "relaxed_in": "r²SCAN+rVV10", "starting_structure": "a calculated one from the Alexandria database"}, "values": {"electron_mass_mₑ": 0.37, "electron_masses_by_direction_mₑ": {"along b": 0.19, "at 22° from the normal to the ab plane": 0.49, "along [10−1]": 1.0}, "electron_density_of_states_mass_mₑ": 0.5, "effective_density_of_conduction_states_at_300_K_per_cm3": 8.8e+18, "conduction_bottom_at": "Γ", "distance_to_the_next_conduction_band_eV": 0.33, "hole_mass_mₑ": 1.0, "hole_masses_by_direction_mₑ": {"along b": 0.59, "along c": 0.88, "normal to the bc plane": 22}, "hole_density_of_states_mass_mₑ": 3.5, "effective_density_of_valence_states_at_300_K_per_cm3": 1.6e+20, "valence_top_at": "near k = (1, 0.2, −0.5)", "distance_to_the_next_valence_band_eV": 0.57}, "ground_state": {"method": "r²SCAN+rVV10", "program": "dft", "energy_above_hull_meV_per_atom": 16, "magnetic_order": "none"}, "run_times": {"this_property": ["r²SCAN+rVV10 single point with band energies, 6 runs (9 atoms, 36 k-points): from 9 s (bands at 58 k-points) to 26 s (bands at 289 k-points) on 16 vCPUs (Intel Xeon), summing to 1.8 min.", "BoltzTraP2, band interpolation and Boltzmann transport (9 atoms, 4 bands, 682 irreducible k-points): 25 s on 4 vCPUs (Intel Xeon).", "Together these used 30 vCPU-minutes."]}}